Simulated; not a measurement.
{"formula": "KPtS2O9", "space_group": "P-1", "property": "relaxed structure and formation energy", "method": {"name": "r²SCAN", "program": "dft", "known_error": "On oxides and halides in our tests, it missed measured formation enthalpies by 0.07 eV per atom and volumes by 1% on average. Its competing phases and elements may have used any of our builds. Put on one zero, their energies agreed within 0.13 meV per atom in nine of ten, but about one magnetic run in fifty ended in another state."}, "notes": ["DFT took every step of the relaxation. No distortion of lower symmetry was looked for, except any that an order of spins or orbitals brings, so the crystal may be unstable against one.", "The values with spin–orbit coupling rest on a further run, with no atom moved and the spins started along c. All the others leave it out.", "The hull is built from a list of measured and predicted phases of these elements, in the same method. Most of those were relaxed by a learned potential and then loosely by DFT, which in a few left the potential's cell as it was.", "In our tests the cohesive energies of 22 transition metals missed by 0.4 eV per atom on average, and a compound carries its elements' errors in proportion.", "The states at the Fermi level are averaged over about 0.1 eV.", "A label such as S1 counts that element's sites, in the structure's order.", "The formation energy is relative to bcc K, fcc Pt, orthorhombic S₈ and O₂ molecules.", "Our list of phases has no other structure of this formula, so none was compared.", "r²SCAN can give a metal moments that are too large, or that the real one lacks, and can choose the wrong order."], "caution": "Some of these results are doubtful; see the notes after them.", "values": {"formation_energy_eV_per_atom": -1.268, "energy_above_hull_meV_per_atom": 20, "cohesive_energy_eV_per_atom": 4.19, "band_gap_eV": 0.0, "states_at_fermi_level_per_eV_per_atom": 0.22, "unenhanced_sommerfeld_coefficient_mJ_per_K2_per_mol_of_atoms": 0.52, "density_g_per_cm3": 4.19, "volume_Å3_per_atom": 13.49, "magnetic_order": "ferromagnetic", "kind_of_order_is_decided_in_this_method": false, "net_moment_μB_per_formula_unit": 0.38, "formation_energy_with_spin_orbit_eV_per_atom": -1.27, "band_gap_with_spin_orbit_eV": 0.0, "dimensions_of_bonding": 3, "is_polar": false, "nearest_neighbours_Å": {"O–O": 1.25, "S–O": 1.44, "Pt–O": 2.0, "K–O": 2.81}, "neighbours": {"K": "12 O at 2.81 to 3.42 Å [distorted KO₁₂ cuboctahedron; 2 more O at 4.09 to 4.20 Å]", "Pt": "5 O (4 at 2.00 and 1 at 2.21 Å) and 1 Pt at 2.51 Å", "S1 and S2": "4 O at 1.44 to 1.55 Å", "O1": "1 O at 1.25 Å and 1 Pt at 2.21 Å (O–O–Pt 117°)", "O2, O4, O6 and O7": "1 S at 1.44 Å and 2 K at 2.81 to 3.14 Å", "O3, O5, O8 and O9": "1 S at 1.55 Å, 1 Pt at 2.00 Å (S–O–Pt 119°) and 1 K at 3.14 to 3.42 Å"}, "shortest_distances_of_other_pairs_Å": {"K–S": 3.69, "K–K": 3.77}, "lowest_mixture_of_other_formulas": [{"formula": "K2PtS6O21", "space_group": "P-3", "share_of_atoms": 0.494, "formation_energy_eV_per_atom": -1.377, "structure_is_by_analogy": true}, {"formula": "K4Pt2(SO4)5", "space_group": "P-1", "share_of_atoms": 0.341, "formation_energy_eV_per_atom": -1.565, "structure_is_from": "the Materials Project"}, {"formula": "PtO2", "space_group": "Pnnm", "share_of_atoms": 0.115, "formation_energy_eV_per_atom": -0.625, "structure_is_from": "the Materials Project"}, {"formula": "O2", "space_group": "C2/m", "share_of_atoms": 0.05, "formation_energy_eV_per_atom": -0.028, "structure_is_from": "the Materials Project"}], "energy_above_that_mixture_meV_per_atom": 20}, "structure": {"cell": {"a": 7.61, "b": 7.598, "c": 7.705, "alpha": 77.86, "beta": 63.66, "gamma": 61.48}, "sites": [["K", "2i", 0.2502, 0.4917, 0.0025], ["Pt", "2i", 0.346, 0.9922, 0.4855], ["S", "2i", 0.2672, 0.4167, 0.5366], ["S", "2i", 0.3092, 0.9615, 0.9022], ["O", "2i", 0.0949, 0.9634, 0.4373], ["O", "2i", 0.1153, 0.5757, 0.6766], ["O", "2i", 0.1573, 0.2787, 0.57], ["O", "2i", 0.1745, 0.1693, 0.9563], ["O", "2i", 0.2456, 0.9079, 0.7625], ["O", "2i", 0.306, 0.8146, 0.054], ["O", "2i", 0.3435, 0.4688, 0.3351], ["O", "2i", 0.449, 0.0764, 0.2085], ["O", "2i", 0.4636, 0.2943, 0.5959]], "relaxed_in": "r²SCAN", "before_relaxation": {"source": "a calculated one from the Alexandria database", "space_group": "P-1", "cell": {"a": 7.751, "b": 7.814, "c": 7.864, "alpha": 79.26, "beta": 65.41, "gamma": 61.49}, "sites": [["K", "2i", 0.2385, 0.4923, 0.0249], ["Pt", "2i", 0.346, 0.9942, 0.4828], ["S", "2i", 0.2662, 0.4085, 0.551], ["S", "2i", 0.3211, 0.9527, 0.8903], ["O", "2i", 0.0902, 0.9752, 0.4325], ["O", "2i", 0.1183, 0.5586, 0.6945], ["O", "2i", 0.1594, 0.2741, 0.5742], ["O", "2i", 0.1871, 0.1541, 0.9514], ["O", "2i", 0.2543, 0.9049, 0.7498], ["O", "2i", 0.3246, 0.8043, 0.0318], ["O", "2i", 0.3322, 0.468, 0.3586], ["O", "2i", 0.4427, 0.0832, 0.215], ["O", "2i", 0.4634, 0.286, 0.6066]]}}, "notes_on_the_results": {"notes": ["Through its 5 O, Pt shares corners with 4 S. Through its 4 O, each S shares corners with 2 Pt. That count leaves out K.", "The magnetic order is undecided, since the lowest states are too close to rank with confidence.", "Its Fermi level lies about 0.9 eV below a gap of about 0.5 eV, with 1 hole between them for every 26 atoms. The crystal's O₂ or O₃ groups have unpaired electrons, which r²SCAN spreads into a band. The superoxides of K, Rb and Cs are really insulators (Kováčik et al., 2012, arXiv:1206.1423), and this crystal may well be one too.", "Its states at the Fermi level have no value with spin–orbit coupling, since the ground state and the further runs with it and without it don't all have the same net moment, which may or may not be the coupling's doing."]}, "run_times": {"relaxation_and_ground_state": ["The learned potential PET-MAD, first guess at the structure, which DFT may not use (26 atoms): 24 s on 4 vCPUs (AMD EPYC).", "r²SCAN single point, 36 runs: from 12 s (26 atoms, 3×3×3 k-mesh, spin-polarised) to 4.2 min (52 atoms, 168 k-points, spin-polarised) on 16 vCPUs, summing to 35 min.", "r²SCAN relaxation, 11 runs (spin-polarised): from 55 s (26 atoms, 48 k-points, 8 steps) to 5.2 min (52 atoms, 168 k-points, 6 steps) on 16 vCPUs (Intel Xeon), summing to 30 min.", "r²SCAN single point with band energies, 2 runs (26 atoms, 336 k-points, spin-polarised): 2.6 min (bands at 373 k-points) and 3.5 min (bands at 84 k-points) on 16 vCPUs (Intel Xeon).", "r²SCAN single point with density of states (26 atoms, 4×4×4 k-mesh, 8×8×8 k-mesh for the density of states, spin-polarised): 65 s on 16 vCPUs (Intel Xeon).", "r²SCAN+SOC single point with density of states (26 atoms, 4×4×4 k-mesh, 8×8×8 k-mesh for the density of states): 5.9 min on 16 vCPUs (Intel Xeon).", "Together these used 21 vCPU-hours."]}}